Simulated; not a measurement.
{"formula": "C8H16N2O6", "space_group": "P2_1/c", "property": "spin–orbit splittings at the band edges", "method": {"name": "r²SCAN with spin–orbit coupling", "program": "dft", "known_error": "In our tests on 11 semiconductors with no atom heavier than tellurium, r²SCAN's split-off energies were typically 5% under the measured ones (in Carrier and Wei, arXiv:cond-mat/0403409), while its gaps are usually too narrow, and its spin splittings have had only one test against measurement (Sakano et al., arXiv:1205.3005)."}, "notes": ["The bands, and so the gap, were made self-consistent with spin–orbit coupling, with no atom moved.", "The crystal has an inversion, which with time reversal keeps every level twofold, so no band's spins are split.", "Coordinates of k are in the reciprocal axes of the conventional cell.", "The remaining notes are on the crystal's structure and ground state.", "In a crystal of molecules, the gap in r²SCAN+rVV10 was typically 35 to 45% narrower than by G₀W₀ in our tests."], "values": {"r²SCAN_gap_without_the_coupling_eV": 3.42, "r²SCAN_gap_with_the_coupling_eV": 3.42, "valence_top_at": "Γ", "conduction_bottom_at": "zone-boundary point k = (0.5, 0, 0)", "valence_spin_splitting_meV": 0, "valence_spin_splitting_coefficient_α_eV_Å": 0, "conduction_spin_splitting_meV": 0, "conduction_spin_splitting_coefficient_α_eV_Å": 0}, "structure": {"cell": {"a": 8.348, "b": 6.838, "c": 10.073, "beta": 119.94}, "sites": [["C", "4e", 0.0099, 0.1098, 0.0751], ["C", "4e", 0.1427, 0.5103, 0.5559], ["C", "4e", 0.3314, 0.0553, 0.4969], ["C", "4e", 0.4516, 0.2052, 0.4782], ["H", "4e", 0.1234, 0.6691, 0.2518], ["H", "4e", 0.1308, 0.0323, 0.6907], ["H", "4e", 0.2254, -0.003, 0.3871], ["H", "4e", 0.2628, 0.1199, 0.554], ["H", "4e", 0.3668, 0.1774, 0.9026], ["H", "4e", 0.3639, 0.7188, 0.1009], ["H", "4e", 0.4466, 0.7304, 0.4126], ["H", "4e", 0.4604, 0.0645, 0.2973], ["O", "4e", 0.0211, 0.2402, 0.1665], ["O", "4e", 0.1902, 0.596, 0.2115], ["O", "4e", 0.3155, 0.5256, 0.6229], ["N", "4e", 0.4456, 0.6121, 0.0909]], "relaxed_in": "r²SCAN+rVV10", "starting_structure": "a measured one from the Crystallography Open Database"}, "ground_state": {"method": "r²SCAN+rVV10", "program": "dft", "energy_above_hull_meV_per_atom": 173, "magnetic_order": "none"}, "notes_on_the_results": {"notes": ["Without the coupling, neither edge is a threefold level that lies clear of the other bands, so no split-off energy is given."]}, "run_times": {"this_property": ["r²SCAN single point, 2 runs (64 atoms): 6 s (24 k-points) and 11 s (72 k-points) on 16 vCPUs (Intel Xeon).", "r²SCAN single point with band energies, 3 runs (64 atoms, 24 k-points): from 8 s (bands at 10 k-points) to 62 s (bands at 61 k-points) on 16 vCPUs (Intel Xeon), summing to 1.9 min.", "r²SCAN+SOC single point with band energies (64 atoms, 24 k-points, with a search for the band edges over many further k-points): 34 s on 16 vCPUs (Intel Xeon).", "Together these used 45 vCPU-minutes."]}}